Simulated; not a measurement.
{"formula": "SnW(PO4)2", "space_group": "C2/m", "property": "dielectric response", "method": {"name": "r²SCAN+U (U = 3 eV on W) finite displacements for the vibrations and the Born charges, by forces and Berry phases, and HSE06 perturbation theory for the electronic permittivity, at 0 K, in its magnetic order and averaged over that order's domains", "program": "dft", "known_error": "In our tests of this method on magnetic insulators in which HSE06 gave a value, most of them with a U, the electronic permittivity was typically 5% from the measured one (12 crystals, whose mean errors reached 10%), and the static one typically 7% (15, many measured at room temperature, whose mean errors reached 21%), but no tested crystal had a moment on a 4d or 5d metal."}, "notes": ["Perturbation theory here doesn't take r²SCAN with spin, so the electronic permittivity is HSE06's, on the same structure.", "The indices and the reflectance, at normal incidence, hold well below the gap and above the vibrations, and the polarisability is by Clausius and Mossotti's relation. A single permittivity is a mean over directions, and the single index and the reflectance follow from the mean electronic permittivity. The principal indices are listed lowest first, and the birefringence is their spread.", "Tensors have x along a and y in the plane of a and b, and a Born tensor is that of the atom at its site's listed position, with a row for each direction of the field. An element's sites are numbered in the structure's order.", "The listed frequencies are harmonic, at Γ and transverse, with each degenerate set given once, and a negative one is imaginary. Stability away from Γ wasn't calculated.", "The values leave out spin–orbit coupling.", "The remaining notes are on the crystal's structure and ground state.", "The gap in r²SCAN+U may be too narrow, but a U on Mo or W can also open a gap in a crystal that is really a metal.", "The magnetic orders were compared without spin–orbit coupling, which is strong on W, and can change which is lowest.", "r²SCAN+U can choose the wrong magnetic order, or give one to a crystal that really has none."], "caution": "The crystal's structure or ground state is in some doubt; see the notes after the results.", "values": {"static_permittivity": null, "electronic_permittivity": 3.59, "ionic_permittivity": null, "refractive_index": 1.89, "principal_refractive_indices": [1.848, 1.898, 1.935], "birefringence": 0.086, "reflectance_below_the_gap": 0.095, "electronic_polarisability_Å3_per_formula_unit": 17.7, "static_permittivity_tensor": null, "electronic_permittivity_tensor": [[3.6, 0, 0.01], [0, 3.42, 0], [0.01, 0, 3.74]], "born_charges_e": [{"site": "Sn", "mean": 3.62, "tensor": [[3.66, 0, -0.14], [0, 2.74, 0], [-0.81, 0, 4.45]]}, {"site": "W", "mean": 4.93, "tensor": [[5.54, 0, -0.53], [0, 4.29, 0], [0.84, 0, 4.95]]}, {"site": "P", "mean": 4.18, "tensor": [[4.13, 0, 0.43], [0, 4.76, 0], [0.02, 0, 3.65]]}, {"site": "O1", "mean": -2.06, "tensor": [[-3.29, 0, -1.3], [0, -1.17, 0], [-1.22, 0, -1.72]]}, {"site": "O2", "mean": -1.93, "tensor": [[-2.35, 0, 0.62], [0, -1.4, 0], [0.85, 0, -2.04]]}, {"site": "O3", "mean": -2.23, "tensor": [[-1.54, -1.15, 0.3], [-0.95, -2.85, 0.41], [0.17, 0.32, -2.29]]}], "infrared_active_frequencies_cm-1": [-64, 25, 86, 106, 152, 201, 241, 268, 341, 404, 435, 518, 555, 639, 927, 936, 987, 1091], "permittivity_that_each_adds": null, "other_optical_frequencies_cm-1": [-239, 125, 144, 206, 216, 365, 422, 429, 528, 541, 663, 804, 967, 1023, 1179], "highest_polar_longitudinal_frequency_cm-1": 1173}, "structure": {"cell": {"a": 8.071, "b": 5.328, "c": 7.459, "beta": 92.21}, "sites": [["Sn", "2a", 0, 0, 0], ["W", "2c", 0, 0, 0.5], ["P", "4i", 0.364, 0, 0.7217], ["O", "4i", 0.24, 0, 0.5588], ["O", "4i", 0.2903, 0, 0.9039], ["O", "8j", 0.0269, 0.2614, 0.2983]], "relaxed_in": "r²SCAN+U (U = 3 eV on W)", "starting_structure": "a calculated one from the Alexandria database"}, "ground_state": {"method": "r²SCAN+U", "program": "dft", "energy_above_hull_meV_per_atom": 39, "magnetic_order": "antiferromagnetic"}, "notes_on_the_results": {"notes": ["The static permittivity is too unsure to count as a result. A vibration at Γ is imaginary, at 239i cm⁻¹, so in r²SCAN+U the crystal would distort, unless zero-point motion or heat holds it. The ions' response holds only at a minimum. Moving the atoms along the vibration at 239i cm⁻¹ would lower the space group to P-1. From the electrons and the real vibrations alone, the static permittivity would be 69.1 along b, and from 9.09 to 21.7 in the plane of a and c, with a mean of 33.3. That leaves out a polar vibration that came out imaginary or at zero, so a real crystal's value may be far higher for a field along that vibration's dipole.", "The lowest optical vibration's kinetic energy is 100% O, and the highest one's 57% O and 43% P.", "By site, the lowest vibration's kinetic energy is 76% O3, 12% O2 and 12% O1.", "The structure's symmetry forbids piezoelectricity.", "For comparison, the crystal was relaxed again and calculated wholly in PBEsol, with a U of 6.2 eV on W. Its volume there is 0.1% larger. Its gap on the k-mesh is then 2.72 eV. That gives a mean electronic permittivity of 3.82 and no firm static one, with the lowest vibration at 19i cm⁻¹. That relaxation, and any run in PBEsol with phonons or Berry phases, count in this record's times, but not in its values.", "The remaining notes are on the crystal's structure and ground state.", "The lowest calculated mixture of competing phases rests on the fitted energy of W, with which that metal's compounds are usually off by 0.1 eV for each of its atoms, and seldom by over 0.3. Alloys and other metal-rich compounds of W are left out in r²SCAN+U, and one of them might lower the mixture."]}, "run_times": {"this_property": ["r²SCAN+U finite-difference Γ-point phonons with their ground state (24 atoms, 54 k-points, spin-polarised): 84 min on 16 vCPUs (AMD EPYC).", "r²SCAN+U single point with Berry-phase polarisation, 37 runs (24 atoms, 96 k-points, spin-polarised): 23 to 99 s each on 16 vCPUs, summing to 30 min.", "HSE06 single point (24 atoms, 16 k-points, spin-polarised): 8.7 min on 16 vCPUs (Intel Xeon).", "HSE06 DFPT permittivity and Born charges with their ground state (24 atoms, 16 k-points, spin-polarised): 13 min on 32 vCPUs (Intel Xeon).", "PBEsol+U single point, 3 runs (24 atoms, spin-polarised): from 5 s (45 k-points) to 27 s (128 k-points) on 16 vCPUs, summing to 37 s.", "PBEsol+U single point, 2 runs (24 atoms, 16 k-points, spin-polarised, light settings): 14 to 15 s each on 4 vCPUs (Intel Xeon).", "PBEsol+U search for the lowest filling of the orbitals, 2 runs (24 atoms, 12 k-points, spin-polarised, light settings): 22 to 52 s each on 4 vCPUs (Intel Xeon).", "PBEsol+U relaxation (24 atoms, 45 k-points, spin-polarised, 17 steps): 22 s on 16 vCPUs (AMD EPYC).", "PBEsol+U single point with band energies, 3 runs (24 atoms, 128 k-points, spin-polarised): from 26 s (bands at 15 k-points) to 47 s (bands at 147 k-points) on 16 vCPUs (Intel Xeon), summing to 1.7 min.", "PBEsol+U DFPT Γ-point phonons, permittivity and Born charges with their ground state (24 atoms, 54 k-points, further k-points of its own for the field's response, spin-polarised): 5.7 min on 16 vCPUs (Intel Xeon).", "Together these used 43 vCPU-hours."]}}